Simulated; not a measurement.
{"property": "core-level binding energies and their shifts (XPS)", "surface": "hydroxylated monoclinic HfO₂(-111), with 2.3 terminal OH and 2.3 bridging OH per nm²", "species": "GeCl4 (germanium tetrachloride), adsorbed whole. 1 of its Cl is bonded to 1 Hf of the surface; its Ge is bonded to 2 O of the surface. It accepts 2 hydrogen bonds. Within the slab 1 Hf–O bond formed.", "structure_from": "r²SCAN+rVV10 in our DFT code relaxed it, after a search with a learned potential. It's the lowest structure found in which the adsorbate stays whole, but the search also met a lower product of a reaction. In that functional it lies at -1.53 eV from the clean slab and the free adsorbate.", "series": ["Core levels after adsorption of the compounds MCl4 on hydroxylated monoclinic HfO₂(-111), with 2.3 terminal OH and 2.3 bridging OH per nm², changing the central atom M", "Core levels after adsorption of GeCl4 on hydroxylated crystalline oxides, changing the oxide", "Core levels after adsorption of GeCl4 on the metals, nitrides and oxides that meet in selective deposition, changing the surface", "Core levels after adsorption of GeCl4 on monoclinic HfO₂(-111), changing how the surface is ended"], "slab": "The slab was cut from the bulk crystal, with 3 trilayers, of which the lowest is held. Water was split on it, at places that were sought with the learned potential PET-MAD and ranked in r²SCAN+rVV10. Its back has the same ending, which is held too. Here its cell has 12 H, 78 O, 36 Hf, Ge and 4 Cl in all, on 1.31 nm², which makes 0.76 of the added species per nm². A terminal OH can lean over to bridge two Hf at almost no change of energy, so an adsorbate can move it. On the like face of ZrO₂ every OH is bridging.", "definition": "A binding energy is the energy that takes one electron out of that atom's core shell, with the other electrons relaxed and the nuclei held, as in the main line of an X-ray photoelectron spectrum (XPS). It counts from the clean face's vacuum level, with the substrate's own lines held where they are on the clean face, as spectra are aligned in practice. A measured spectrum counts from the sample's Fermi level, and so lies several eV lower, so it's the distances between the lines here, the substrate's included, that compare with one. A shift is this line less the other, so that a positive one is a higher binding energy. Its initial-state part is the change in the depth of the shell's Kohn–Sham level without a hole, and its final-state part is the rest, which is negative where the hole is better screened. Satellites, multiplets and vibrations are left out.", "method": "Plane-wave PAW DFT in VASP 6.6.1, in r²SCAN, HSE06 and PBEsol, all on that one structure, with a cutoff of 450 eV, real-space projectors, Gaussian smearing of 0.05 eV, the Γ point, and the Coulomb kernel cut off across the vacuum. The PAW files are H, O, Hf_sv_GW, Ge_d and Cl_GW. Each energy is the difference of two self-consistent total energies, with and without the hole (ΔSCF). The hole is spherical and has no spin, and the rest of the core is frozen. The runs have no spin. The electron leaves the slab. Our own classical correction turns the thin slab, with a hole in every cell, into a thick solid with one hole. It treats the hole as a charge in a layered dielectric (after Komsa and Pasquarello, Phys. Rev. Lett. 110, 095505, 2013), whose permittivity is the slab's own answer to a field in r²SCAN. With a hole the bands' fillings are held, with few or no empty bands, so VASP's warnings of too few bands and of their order are expected. The energy is minimised until a step gains under 3 meV, or for at most 16 steps (twice, if those still gain over 30), in PBEsol from the ground state's orbitals, and then in each other functional from the last one's. That aims at the state which grows out of the ground state, though where the hole pulls an empty level down, electrons can drift into it. Ge's 3d shell is in the valence, so a hole in its 3p shell stands in for one in 3d. Charges are Bader's, from critic2, and count the hole's own. They're only a rough guide to a shift, since a hole makes its atom's basin swell, and the border between two atoms of one element moves easily. So a species' gain of Bader electrons overstates what the hole draws from the slab, most of all where its atom is bonded to the surface. A bond here is a distance within about 0.4 Å of the sum of two covalent radii.", "scale": "The calculation gives only differences, so each functional is made to match one measured line of each element, which no shift depends on: Ge 3d5/2 at 36.85 eV in GeH4 gas (our estimate from the unresolved doublet's 36.9 eV in Perry and Jolly, 1973, on a later calibration); Cl 2p3/2 at 207.39 eV in HCl gas (as given by Beach, 1985); Hf 4f7/2 at 14.2 eV from the Fermi level in hafnium (as given by the X-Ray Data Booklet), with HSE06 made to match r²SCAN on HfCl4 gas instead; O 1s at 539.9 eV in H2O gas (as given by Ozaki et al., 2016). ", "known_errors": "Our lab check was on OH, water and small molecules on oxides, half of them on TiO₂. r²SCAN missed 14 measured shifts between two lines of one element in one sample by 0.30 eV on average, or 11% of their mean size (HSE06 by 0.31 eV and PBEsol by 0.29 eV), and by 1.1 at most, and had the right sign in 14 of the 14 of 0.2 eV or more. It missed 4 distances between lines of unlike elements by 0.34 eV on average, or 0.16% (HSE06 by 0.26 eV and PBEsol by 0.53 eV), and by 0.5 at most. That met our own marks. It had no case like this one, with such a species on this sort of substrate, so these values' errors may be larger. A transition metal's own line in a compound is less sure: r²SCAN missed 6 measured shifts of Ti, Cr, Fe and Co between gases by 0.45 eV on average, or 18% (HSE06 by 0.30 eV). The scale of Hf is set in a metallic crystal, and carries over to other materials less well. On such scales r²SCAN's binding energies of gases were off from measurements by -0.1 to +0.1 eV for Sn, -1.2 to -0.3 eV for Ti, -1.1 to -0.3 eV for Cr, +0.3 to +0.4 eV for Fe and +0.2 to +0.9 eV for Co (at most 0.3%), and no other element was tested. A distance between such a line and another element's has that error too, and shifts between like compounds should be surer. On the molecules by which we chose the PAW files, r²SCAN's shifts differed on average from those of all-electron PySCF, whose whole core relaxes, by 0.04 eV for Ge (1%; 5 molecules; 0.10 eV in the final-state part alone), 0.09 eV for Cl (3%; 7 molecules; 0.03 eV in the final-state part alone), 0.04 eV for Hf (2%; 3 molecules; 0.25 eV in the final-state part alone) and 0.03 eV for O (2%; 8 molecules; 0.05 eV in the final-state part alone). In tests on a few insulators and semiconductors, a line moved by 0.03 eV on average and 0.16 at most with the holes twice as far apart, at the same coverage (21 holes, in PBEsol); by 0.03 eV on average and 0.10 at most with a thicker slab (9 holes, in PBEsol); by 0.01 eV on average and 0.08 at most with a finer k-mesh (15 holes, in PBEsol); by 0.03 eV on average and 0.13 at most with a cutoff of 600 eV and exact projectors (9 holes, in r²SCAN). Between our thin slabs of one compound, the distance of the substrate's own lines from each other varies by up to about 0.4 eV (0.7 in SrTiO₃). No shift of a surface species from a free molecule was checked against measurements, and such a one also has the error of the face's vacuum level. The lines are for this coverage, and include the field of the species in the other cells. In three PBEsol tests outside metals, a quarter of the coverage moved a line by 0.14 to 0.37 eV, or 14 to 27% of the species' change to the vacuum level. A line also depends on its structure: bonds 0.02 Å shorter moved one molecule's Hf 4f by 0.22 eV.", "not_calculated": "The lines of 1 further sort of atom in or beside the species.", "substrate": {"about": "Its own lines are of a hole on one atom near the clean slab's middle, which is only 5 Å under its outermost atoms, moved by their initial-state shifts to the mean of that element's atoms there.", "binding_energy_eV": {"Hf 4f7/2": {"r²SCAN": 21.33, "HSE06": 21.31, "PBEsol": 20.97}, "O 1s": {"r²SCAN": 535.2, "HSE06": 535.2, "PBEsol": 535.35}}, "standard_deviation_of_those_atoms'_levels_in_r²SCAN_eV": {"Hf": 0.05, "O": 0.21}, "electronic_permittivity_in_the_slab's_middle_in_r²SCAN": 4.5, "change_of_the_vacuum_level_from_the_clean_face's_in_r²SCAN_eV": 0.88}, "lines": [{"line": "Ge 3d5/2", "atom": "Ge1", "which_is": "Ge in GeCl4, bonded to 4 Cl, and to 2 O of the surface", "atoms_like_it_with_itself": 1, "bond_lengths_ang": {"Cl": [2.22, 2.25, 2.26, 2.42], "surface O": [1.91, 1.96]}, "height_over_the_clean_face's_outermost_heavy_atom_ang": 1.0, "binding_energy_eV": {"r²SCAN": 36.85, "HSE06": 37.02, "PBEsol": 36.66}, "shifts": [{"from": "free GeCl4's Ge bonded to 4 Cl", "eV": {"r²SCAN": -2.57, "HSE06": -2.5, "PBEsol": -2.59}, "initial-state_part_in_r²SCAN_eV": -1.24, "final-state_part_in_r²SCAN_eV": -1.33}], "in_r²SCAN": {"bader_charge_without_and_with_the_hole_e": [2.12, 2.15], "species'_gain_of_bader_electrons_with_the_hole": 0.33, "correction_for_the_hole's_images_already_included_eV": 2.71}}, {"line": "Cl 2p3/2", "atom": "Cl2", "which_is": "Cl in GeCl4, bonded to Ge, and to Hf of the surface", "atoms_like_it_with_itself": 1, "bond_lengths_ang": {"Ge": [2.42], "surface Hf": [2.54]}, "height_over_the_clean_face's_outermost_heavy_atom_ang": 1.0, "binding_energy_eV": {"r²SCAN": 203.77, "HSE06": 203.79, "PBEsol": 203.78}, "shifts": [{"from": "free GeCl4's Cl bonded to Ge", "eV": {"r²SCAN": -2.75, "HSE06": -2.75, "PBEsol": -2.73}, "initial-state_part_in_r²SCAN_eV": -1.33, "final-state_part_in_r²SCAN_eV": -1.42}], "in_r²SCAN": {"bader_charge_without_and_with_the_hole_e": [-0.6, 0.04], "species'_gain_of_bader_electrons_with_the_hole": 0.23, "correction_for_the_hole's_images_already_included_eV": 2.66}}, {"line": "Cl 2p3/2", "atom": "Cl3", "which_is": "Cl in GeCl4, bonded to Ge", "atoms_like_it_with_itself": 3, "bond_lengths_ang": {"Ge": [2.26]}, "hydrogen_bonds": ["accepted from O, 2.06 Å from the H"], "height_over_the_clean_face's_outermost_heavy_atom_ang": 1.2, "binding_energy_eV": {"r²SCAN": 203.55, "HSE06": 203.55, "PBEsol": 203.58}, "shifts": [{"from": "free GeCl4's Cl bonded to Ge", "eV": {"r²SCAN": -2.97, "HSE06": -2.98, "PBEsol": -2.92}, "initial-state_part_in_r²SCAN_eV": -1.65, "final-state_part_in_r²SCAN_eV": -1.32}], "in_r²SCAN": {"bader_charge_without_and_with_the_hole_e": [-0.6, 0.06], "species'_gain_of_bader_electrons_with_the_hole": 0.2, "range_of_the_like_atoms'_initial-state_shifts_from_this_one_eV": [-0.34, 0.07], "correction_for_the_hole's_images_already_included_eV": 2.71}}, {"line": "Hf 4f7/2", "atom": "Hf4", "which_is": "surface Hf bonded to 6 O, and to Cl of the species", "atoms_like_it_with_itself": 1, "bond_lengths_ang": {"O": [2.03, 2.06, 2.16, 2.16, 2.16, 2.5], "species Cl": [2.54]}, "height_over_the_clean_face's_outermost_heavy_atom_ang": -1.5, "binding_energy_eV": {"r²SCAN": 21.63, "HSE06": 21.64, "PBEsol": 21.24}, "shifts": [{"from": "the substrate's own line", "eV": {"r²SCAN": 0.3, "HSE06": 0.33, "PBEsol": 0.27}, "initial-state_part_in_r²SCAN_eV": 0.27, "final-state_part_in_r²SCAN_eV": 0.03}], "in_r²SCAN": {"bader_charge_without_and_with_the_hole_e": [2.63, 2.75], "correction_for_the_hole's_images_already_included_eV": 2.4}}, {"line": "O 1s", "atom": "O5", "which_is": "surface O bonded to 3 Hf, and to Ge of the species", "atoms_like_it_with_itself": 1, "bond_lengths_ang": {"Hf": [2.27, 2.27, 2.5], "species Ge": [1.96]}, "height_over_the_clean_face's_outermost_heavy_atom_ang": -1.0, "binding_energy_eV": {"r²SCAN": 535.58, "HSE06": 535.58, "PBEsol": 535.67}, "shifts": [{"from": "the substrate's own line", "eV": {"r²SCAN": 0.37, "HSE06": 0.38, "PBEsol": 0.32}, "initial-state_part_in_r²SCAN_eV": 0.43, "final-state_part_in_r²SCAN_eV": -0.06}], "in_r²SCAN": {"bader_charge_without_and_with_the_hole_e": [-1.34, -0.83], "correction_for_the_hole's_images_already_included_eV": 2.49}}, {"line": "O 1s", "atom": "O6", "which_is": "surface O bonded to H and Hf, and to Ge of the species", "atoms_like_it_with_itself": 1, "bond_lengths_ang": {"H": [0.96], "Hf": [2.15], "species Ge": [1.91]}, "height_over_the_clean_face's_outermost_heavy_atom_ang": 0.2, "binding_energy_eV": {"r²SCAN": 537.31, "HSE06": 537.3, "PBEsol": 537.27}, "shifts": [{"from": "the substrate's own line", "eV": {"r²SCAN": 2.1, "HSE06": 2.1, "PBEsol": 1.92}, "initial-state_part_in_r²SCAN_eV": 1.11, "final-state_part_in_r²SCAN_eV": 0.99}], "in_r²SCAN": {"bader_charge_without_and_with_the_hole_e": [-1.28, -0.86], "correction_for_the_hole's_images_already_included_eV": 2.61}}, {"line": "Hf 4f7/2", "atom": "Hf7", "which_is": "surface Hf bonded to 7 O", "atoms_like_it_with_itself": 1, "bond_lengths_ang": {"O": "2.09 to 2.31"}, "height_over_the_clean_face's_outermost_heavy_atom_ang": -1.6, "binding_energy_eV": {"r²SCAN": 21.57, "HSE06": 21.57, "PBEsol": 21.2}, "shifts": [{"from": "the substrate's own line", "eV": {"r²SCAN": 0.24, "HSE06": 0.26, "PBEsol": 0.23}, "initial-state_part_in_r²SCAN_eV": 0.11, "final-state_part_in_r²SCAN_eV": 0.13}], "in_r²SCAN": {"bader_charge_without_and_with_the_hole_e": [2.69, 2.83], "correction_for_the_hole's_images_already_included_eV": 2.35}}], "agreement_of_the_functionals": {"shifts_whose_sign_they_agree_on": 7, "shifts_whose_sign_they_disagree_on": 0, "their_mean_span": "0.07 eV, or 5% of the shifts' mean size"}, "clean_face's_top_atoms'_binding_energies_in_r²SCAN_eV": ["O bonded to H and Hf, 0.0 Å deep: 535.96", "Hf bonded to 7 O, 1.9 Å deep: 21.28", "Hf bonded to 7 O, 2.2 Å deep: 21.59", "O bonded to H and 2 Hf, 0.6 Å deep: 536.22", "O bonded to 3 Hf, 1.3 Å deep: 534.75", "O bonded to 3 Hf, 1.2 Å deep: 535.15", "Hf bonded to 6 O, 1.9 Å deep: 21.52", "O bonded to 4 Hf, 2.8 Å deep: 535.51", "O bonded to 3 Hf, 2.0 Å deep: 534.75", "O bonded to 3 Hf, 1.7 Å deep: 535.11", "O bonded to 3 Hf, 3.2 Å deep: 535.19"], "structure": {"about": "In Å, with z along the outward normal. The atoms with lines are numbered, and the rest of the species and the slab's nearest atoms follow.", "cell_ang": [[11.87, 0.0, 0.0], [-4.945, 11.033, 0.0], [0.0, 0.0, 24.0]], "atoms": ["Ge1 0.00 0.00 0.00", "Cl2 1.00 2.20 -0.02", "Cl3 -0.99 -2.02 0.21", "Hf4 1.47 2.08 -2.51", "O5 0.36 -0.08 -1.93", "O6 -1.57 0.77 -0.79", "Hf7 0.62 -5.46 -2.53", "Cl -0.65 0.56 2.04", "Cl 2.00 -0.93 0.45", "H -2.18 1.16 -0.16", "O 2.78 3.62 -2.61", "O 2.35 1.04 -4.07", "H -2.67 -2.27 -0.96", "O 1.71 -6.28 -4.11", "O 1.97 -3.86 -2.87", "O -1.00 -5.35 -3.90", "Hf -1.61 0.44 -2.92", "O 2.39 -6.23 -1.59", "O -0.32 1.92 -3.72", "O 0.33 3.90 -2.28", "O 3.18 1.08 -1.65", "O -0.16 -7.48 -2.54", "O -0.36 -3.55 -2.24", "H 3.04 0.60 -0.81", "Hf 0.91 -2.07 -2.87", "O -1.30 -5.86 -1.30", "O -1.13 -1.49 -3.60", "H 2.91 -5.50 -1.17", "O -2.72 2.24 -2.88", "O -3.53 -0.16 -2.70", "H -1.73 -5.13 -0.84", "O -3.23 -2.68 -1.64", "O 2.90 -1.47 -2.77"]}, "run_times": ["the ground state of a slab in VASP, in PBEsol and then r²SCAN and then HSE06, with its answer to a field (131 atoms): 3,794 s on 16 vCPUs (AMD EPYC).", "a core hole of a slab in VASP, in PBEsol and then r²SCAN and then HSE06, 7 runs (131 atoms): 1,659 to 2,142 s each on 16 vCPUs (AMD EPYC, Intel Xeon)."]}